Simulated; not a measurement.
{"formula": "Li2MnSbSe4", "space_group": "P2/m", "property": "Bader charges", "method": {"name": "r²SCAN, with Bader's analysis of the density", "program": "our DFT code", "known_error": "In our tests on over 100 crystals, our DFT code's and VASP's mean charges of an element differed by 0.01 e in the median, and by about 0.3 e at most, in perchlorates, where our DFT code's match a calculation with all the electrons."}, "notes": ["A Bader charge is not an oxidation state: in a salt it's usually smaller, and in an alloy it also counts how the atoms share the space.", "Our own script averages the atoms' charges, and gives any maximum of the density on a bond between two like atoms of a non-metal or metalloid to those atoms.", "Electrons between the atoms, as in an electride, count as an atom's unless the density has a maximum there.", "The values leave out spin–orbit coupling.", "The remaining notes are on the crystal's structure and ground state.", "A non-collinear magnetic order, of which none was calculated, may be lower.", "Without a U, r²SCAN can turn an insulating sulfide or selenide with moments into a metal, as r²SCAN did GaV₄S₈ in our tests, though most such metals had no gap in HSE06 either.", "r²SCAN can give a metal moments that are too large, or that the real one lacks, and can choose the wrong order."], "structure": {"cell": {"a": 6.787, "b": 3.852, "c": 6.858, "beta": 109.87}, "sites": [["Li", "1a", 0, 0, 0], ["Li", "1e", 0.5, 0.5, 0], ["Mn", "1f", 0, 0.5, 0.5], ["Sb", "1g", 0.5, 0, 0.5], ["Se", "2m", 0.2314, 0, 0.7321], ["Se", "2n", 0.2413, 0.5, 0.2424]], "relaxed_in": "r²SCAN", "starting_structure": "a calculated one from the Alexandria database"}, "values": {"mean_charges_e": {"Li": 0.9, "Mn": 1.21, "Sb": 1.14, "Se": -1.04}, "mean_basin_volumes_Å3": {"Li": 4.0, "Mn": 12.2, "Sb": 19.9, "Se": 32.2}}, "ground_state": {"method": "r²SCAN", "program": "our DFT code", "energy_above_hull_meV_per_atom": 33, "magnetic_order": "ferromagnetic"}, "run_times": {"this_property": ["Our DFT code, r²SCAN single point with Bader charges (8 atoms, 640 k-points, spin-polarised): 79 s on 16 vCPUs (Intel Xeon)."]}}